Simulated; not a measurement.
{"formula": "Ta5B2P", "space_group": "I4/mcm", "property": "surface energy and work function", "of": {"face": "(1 1 0)", "terminations": ["half a plane of Ta, with Ta2P2 at 0.73 Å beneath it as cut", "half a plane of Ta, with B at 0.43 Å beneath it as cut"]}, "method": {"name": "r²SCAN on a slab", "program": "dft", "known_error": "In our r²SCAN tests, work functions were 0.2 eV too low on average and up to 0.7 (37 faces of 16 crystals), and five elements' mean surface energies within 21% of measurement; compounds' are untested."}, "notes": ["The surface stress is rough: in our test on one face of a metal, it went from 0.8 to 1.9 N/m with the mesh and the thickness.", "The cut leaves half of one plane on each side, and a face that ends in a whole plane can have very different values.", "The cut breaks 36.0 Ta–Ta (2.81 to 3.25 Å), 18.0 Ta–B (2.41 to 2.48 Å) and 12.0 Ta–P (2.62 Å) bonds per nm², for the two new faces together.", "The slab's two sides differ, so its energy and stress are their means, and any pair of numbers is in the order of the terminations.", "The slab is bare and stoichiometric. A learned potential (PET-OMat) chose its cut and starting positions, from which r²SCAN relaxed it, with its middle held. A reconstruction may have been missed, and no other thickness was tried.", "The values leave out spin–orbit coupling."], "values": {"mean_surface_energy_J_per_m2": 3.26, "work_function_eV": [3.71, 3.99], "mean_tensile_surface_stress_averaged_over_directions_N_per_m": 3.6, "outer_atoms_move_out_from_slab_middle_A": [{"Ta": -0.2}, {"Ta": -0.29}]}, "structure": {"cell": {"a": 6.167, "c": 11.47}, "sites": [["Ta", "4c", 0, 0, 0], ["Ta", "16l", 0.1669, 0.6669, 0.1411], ["B", "8h", 0.3827, 0.8827, 0], ["P", "4a", 0, 0, 0.25]], "relaxed_in": "r²SCAN", "starting_structure": "a calculated one from the Alexandria database", "slab": {"atoms": 96, "thickness_A": 13.1, "surface_cell": {"a": 8.72, "b": 11.47, "gamma": 90.0}}}, "ground_state": {"method": "r²SCAN", "program": "dft", "energy_above_hull_meV_per_atom": 0, "magnetic_order": "none"}, "notes_on_the_results": {"notes": ["Another cut of this face gives 3.3 J/m², as the mean of its two sides."]}, "run_times": {"this_property": ["The learned potential PET-OMat, first guess at the structure, which DFT may not use (16 atoms): 9 s on 4 vCPUs (Intel Xeon).", "The learned potential PET-OMat, screening and relaxations of candidate slabs, 3 runs (at most 112 atoms): from 66 s (1 face) to 3.5 min (13 faces) on 16 vCPUs (AMD EPYC), summing to 5.7 min.", "r²SCAN relaxation in a fixed cell, 7 runs (cell with vacuum): from 31 s (48 atoms, 25 k-points, 6 steps) to 4.5 min (64 atoms, 18 k-points, 7 steps) on 16 vCPUs, summing to 14 min.", "r²SCAN single point, 13 runs: from 14 s (32 atoms, 81 k-points, cell with vacuum) to 4.8 min (64 atoms, 45 k-points, cell with vacuum) on 16 vCPUs, summing to 19 min.", "Together these used 10 vCPU-hours.", "These runs were for 7 cuts of its faces together."]}}